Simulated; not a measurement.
{"formula": "Pd4Cu3Sb2", "space_group": "C2/m", "property": "electric field gradients and quadrupole couplings", "method": {"name": "r²SCAN", "program": "our DFT code", "known_error": "In our tests on 74 crystals, 83 quadrupole couplings of various elements lay typically 10% from the measured ones, and within 25% four times in five, though small ones can be far off."}, "notes": ["The gradients are for atoms at rest. Vzz is the tensor's principal value of largest size. A coupling is the size of eQVzz/h, for the isotope's tabulated quadrupole moment Q (Stone, IAEA, INDC(NDS)-0833, 2021). A site's number counts its element's sites in the structure's order.", "Spin–orbit coupling is left out, which can move the gradients at and beside Sb. In our tests it moved some heavy elements' by next to nothing, and Bi's in Bi₂Se₃ by over half."], "caution": "Some of these results are doubtful; see the notes after them.", "structure": {"cell": {"a": 8.526, "b": 4.031, "c": 8.279, "beta": 105.85}, "sites": [["Pd", "4i", 0.015, 0, 0.3331], ["Pd", "4i", 0.3436, 0, 0.1025], ["Cu", "2a", 0, 0, 0], ["Cu", "4i", 0.347, 0, 0.4489], ["Sb", "4i", 0.3147, 0, 0.7642]], "relaxed_in": "r²SCAN", "starting_structure": "a calculated one from the Alexandria database"}, "values": {"sites": {"Pd1": {"Vzz_1e21_V_per_m2": 3.81, "asymmetry": 0.99, "isotope": "105Pd", "quadrupole_coupling_size_MHz": 60.9, "highest_NQR_line_MHz": 16.1}, "Pd2": {"Vzz_1e21_V_per_m2": 4.71, "asymmetry": 0.48, "isotope": "105Pd", "quadrupole_coupling_size_MHz": 75.1, "highest_NQR_line_MHz": 21.6}, "Cu1": {"Vzz_1e21_V_per_m2": -2.57, "asymmetry": 0.61, "Vzz_axis": "at 49° to its shortest bond (to Pd)", "isotope": "63Cu", "quadrupole_coupling_size_MHz": 13.7, "highest_NQR_line_MHz": 7.25}, "Cu2": {"Vzz_1e21_V_per_m2": 2.09, "asymmetry": 0.67, "Vzz_axis": "towards a neighbouring Sb", "isotope": "63Cu", "quadrupole_coupling_size_MHz": 11.1, "highest_NQR_line_MHz": 5.95}, "Sb": {"Vzz_1e21_V_per_m2": -5.3, "asymmetry": 0.44, "isotope": "121Sb", "quadrupole_coupling_size_MHz": 69.5, "highest_NQR_line_MHz": 20.1}}}, "ground_state": {"method": "r²SCAN", "program": "our DFT code", "energy_above_hull_meV_per_atom": 64, "magnetic_order": "none"}, "notes_on_the_results": {"notes": ["By Löwdin's projections, Cu1's d orbitals hold 9.81 electrons, and dxy + dx²−y² − (dxz + dyz)/2 − dz² is −0.01, with z along the axis of Vzz; Cu2's d orbitals hold 9.78 electrons, and dxy + dx²−y² − (dxz + dyz)/2 − dz² is +0.02, with z along the axis of Vzz. These counts move charge from anions to cations, so they compare only between sites with like neighbours, and to about 0.03 electron. A positive imbalance makes Vzz more positive, but uneven p orbitals, which aren't counted, often outweigh it.", "The gradient at Pd1 and Pd2 is what is left of large parts that cancel. In our repeats of gradients over 0.3 × 10²¹ V/m² that passed our other checks, our DFT code's and VASP's sizes differed by over a quarter at 3 of 36 sites of Pd and 12 of 55 of Pt.", "At Pd1, Pd2 and Sb, a coarser mesh of k-points may change the gradient by up to a quarter, or by 0.04 × 10²¹ V/m² where it is small.", "Where the asymmetry is near 1, Vzz's sign and axis say little."]}, "run_times": {"this_property": ["Our DFT code, r²SCAN single point with electric field gradients, 2 runs (9 atoms): 32 s (1,512 k-points) and 37 s (2,800 k-points) on 16 vCPUs (AMD EPYC).", "Our DFT code, r²SCAN single point (9 atoms, 675 k-points): 22 s on 16 vCPUs (AMD EPYC).", "Together these used 24 vCPU-minutes."]}}